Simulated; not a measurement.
{"formula": "Ti3Nb2In3", "space_group": "Immm", "property": "magnetic ground state among collinear orders", "method": {"name": "r²SCAN", "program": "dft", "known_error": "On metals with no moment on V to Ni or in an f shell in our tests, it told rightly whether a magnet has a net moment or is an antiferromagnet in 4 of 7, gave moments to 7 of 18 that have no magnetic order, and made weak magnets' moments several times too large. Its competing phases and elements may have used any of our builds. Put on one zero, their energies agreed within 0.13 meV per atom in nine of ten, but about one magnetic run in fifty ended in another state."}, "notes": ["The moments are spins alone, and a site's is that within a sphere whose radius is about 0.4 of its atom's shortest bond.", "A label such as Ti1 counts that element's sites, in the structure's order.", "r²SCAN can give a metal moments that are too large, or that the real one lacks, and can choose the wrong order."], "caution": "Some of these results are doubtful; see the notes after them.", "structure": {"cell": {"a": 3.934, "b": 4.367, "c": 17.676}, "sites": [["Ti", "2a", 0, 0, 0], ["Ti", "4j", 0.5, 0, 0.1231], ["Nb", "4i", 0, 0, 0.2437], ["In", "2c", 0.5, 0.5, 0], ["In", "4j", 0.5, 0, 0.3708]], "relaxed_in": "r²SCAN", "starting_structure": "a calculated one from the Alexandria database"}, "values": {"magnetic_order": "antiferromagnetic", "kind_of_order_is_decided_in_this_method": true, "net_moment_μB_per_formula_unit": 0.0, "site_moments_μB": {"Ti1": [1.02, -1.02], "Ti2": [0.91, -0.91], "Nb": [0.07, -0.07]}, "list_of_orders": [{"order": "the ground state's order (spins opposed in none of the Ti1–Ti2 pairs at 2.92 Å, none of the Ti2–Ti2 pairs at 4.34 Å, all of the Ti1–Ti1 pairs at 4.38 Å and all of the Ti2–Ti2 pairs at 4.38 Å)", "energy_meV_per_magnetic_atom": -8.6}, {"order": "spins opposed in half of the Ti1–Ti2 pairs at 2.92 Å, none of the Ti2–Ti2 pairs at 4.34 Å, all of the Ti1–Ti1 pairs at 4.38 Å and all of the Ti2–Ti2 pairs at 4.38 Å", "energy_meV_per_magnetic_atom": -5.9}, {"order": "spins opposed in half of the Ti1–Ti2 pairs at 2.92 Å, all of the Ti2–Ti2 pairs at 4.34 Å, all of the Ti1–Ti1 pairs at 4.38 Å and all of the Ti2–Ti2 pairs at 4.38 Å", "energy_meV_per_magnetic_atom": -1.2}, {"order": "parallel spins", "energy_meV_per_magnetic_atom": 0}, {"order": "spins opposed in all of the Ti1–Ti2 pairs at 2.92 Å, none of the Ti2–Ti2 pairs at 4.34 Å, all of the Ti1–Ti1 pairs at 4.38 Å and all of the Ti2–Ti2 pairs at 4.38 Å (0.6 to 1.0 μB on Ti)", "energy_meV_per_magnetic_atom": 7.0}]}, "ground_state": {"method": "r²SCAN", "program": "dft", "energy_above_hull_meV_per_atom": 37}, "notes_on_the_results": {"notes": ["By their coarse meshes of k-points, the list's energies can be several meV off.", "Spins are parallel out to 3.93 Å, and opposed in 2/3 of the Ti2–Ti2 pairs at 4.36 Å and in all of the Ti1–Ti1 pairs at 4.37 Å. The spins form alternating (011) layers, 4.2 Å apart.", "This is the lowest state found from 13 collinear starts. The list's distances and energies, per Ti, are from rougher runs with fewer k-points, on the structure relaxed from parallel spins. With the two compared states relaxed and with the full k-points, this state lies 8.4 meV per Ti below parallel spins. The list leaves out further states, from +1.5 up."]}}